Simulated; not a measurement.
{"formula": "Ba3Rh", "space_group": "Cmcm", "property": "relaxed structure and formation energy", "method": {"name": "r²SCAN+rVV10", "program": "dft", "known_error": "On layered crystals in our tests, it missed measured formation enthalpies by 0.08 eV per atom and volumes by 1.9% on average. Its competing phases and elements may have used any of our builds. Put on one zero, their energies agreed within 0.13 meV per atom in nine of ten, but about one magnetic run in fifty ended in another state."}, "notes": ["The hull is built from a list of measured and predicted phases of these elements, in the same method. Most of those were relaxed by a learned potential and then loosely by DFT, which in a few left the potential's cell as it was.", "In our tests the cohesive energies of 22 transition metals missed by 0.4 eV per atom on average, and a compound carries its elements' errors in proportion.", "The states at the Fermi level are averaged over about 0.1 eV.", "A label such as Ba1 counts that element's sites, in the structure's order.", "The formation energy is relative to bcc Ba and fcc Rh."], "caution": "Some of these results are doubtful; see the notes after them.", "values": {"formation_energy_eV_per_atom": -0.149, "energy_above_hull_meV_per_atom": 42, "cohesive_energy_eV_per_atom": 3.27, "band_gap_eV": 0.0, "states_at_fermi_level_per_eV_per_atom": 0.74, "unenhanced_sommerfeld_coefficient_mJ_per_K2_per_mol_of_atoms": 1.74, "density_g_per_cm3": 5.09, "volume_Å3_per_atom": 42.03, "magnetic_order": "ferromagnetic", "kind_of_order_is_decided_in_this_method": true, "net_moment_μB_per_formula_unit": 0.17, "dimensions_of_bonding": 2, "is_polar": false, "nearest_neighbours_Å": {"Ba–Rh": 3.01}, "neighbours": {"Ba1": "2 Rh at 3.01 Å (91° apart) and 8 Ba (2 at 4.10, 4 at 4.18 and 2 at 4.31 Å)", "Ba2": "3 Rh (2 at 3.23 and 1 at 3.77 Å, the nearest two 83° apart) and 8 Ba at 3.67 to 4.31 Å", "Rh": "8 Ba (2 at 3.01, 4 at 3.23 and 2 at 3.77 Å)"}, "lowest_mixture_of_other_formulas": [{"formula": "Ba4Rh", "space_group": "P3_121", "share_of_atoms": 0.875, "formation_energy_eV_per_atom": -0.175, "structure_is_by_analogy": true}, {"formula": "Ba2Rh3", "space_group": "Cmce", "share_of_atoms": 0.125, "formation_energy_eV_per_atom": -0.186, "structure_is_from": "OQMD"}], "energy_above_that_mixture_meV_per_atom": 27}, "structure": {"cell": {"a": 4.306, "b": 14.61, "c": 10.69}, "sites": [["Ba", "4c", 0, 0.0998, 0.25], ["Ba", "8f", 0, 0.3508, 0.0784], ["Rh", "4c", 0, 0.7435, 0.25]], "relaxed_in": "r²SCAN+rVV10", "before_relaxation": {"source": "a calculated one from the Open Quantum Materials Database", "space_group": "Cmcm", "cell": {"a": 4.403, "b": 14.57, "c": 10.664}, "sites": [["Ba", "4c", 0, 0.0911, 0.25], ["Ba", "8f", 0, 0.3494, 0.0743], ["Rh", "4c", 0, 0.7407, 0.25]]}}, "notes_on_the_results": {"notes": ["DFT reaches this structure both by itself and after a learned potential has taken the relaxation's first steps. No distortion of lower symmetry was looked for, except any that an order of spins or orbitals brings, so the crystal may be unstable against one.", "The strongest bonds, judged by their lengths, form layers, and the shortest contact between those is Ba–Ba at 4.61 Å.", "The crystal lies 42 meV per atom above another structure of this formula, one built by analogy with a form of RhBr₃, in space group C2/m. That structure has a formation energy of −0.191 eV per atom and 47.4 Å³ per atom, and is listed with 8 atoms in its primitive cell. On its own mesh of k-points, that structure's gap is zero in r²SCAN+rVV10.", "DFT often gives a metal weak moments that the real one lacks, so this one's may not be real."]}, "run_times": {"relaxation_and_ground_state": ["The learned potential PET-MAD, first guess at the structure, which DFT may not use (8 atoms): 12 s on 4 vCPUs (Intel Xeon).", "r²SCAN+rVV10 single point, 3 runs (8 atoms): from 13 s (120 k-points, light settings) to 33 s (45 k-points, spin-polarised) on 4 vCPUs (Intel Xeon), summing to 77 s.", "r²SCAN+rVV10 single point, 8 runs (8 atoms, 120 k-points, spin-polarised, light settings): 8 to 47 s each on 16 vCPUs, summing to 3.4 min.", "r²SCAN+rVV10 relaxation, 4 runs (8 atoms): from 22 s (288 k-points, 4 steps) to 48 s (288 k-points, spin-polarised, 4 steps) on 16 vCPUs (Intel Xeon), summing to 2.4 min.", "r²SCAN+rVV10 relaxation (8 atoms, 48 k-points, 4 steps): 16 s on 4 vCPUs (Intel Xeon).", "r²SCAN+rVV10 single point with band energies (8 atoms, 288 k-points, bands at 140 k-points, spin-polarised): 49 s on 16 vCPUs (Intel Xeon).", "Together these used 1.9 vCPU-hours."]}}